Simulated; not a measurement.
{"formula": "Hg3AsS4Br", "space_group": "P6_3mc", "property": "lattice thermal conductivity", "of": {"temperature_K": 600}, "method": {"name": "the phonons' Boltzmann equation with three-phonon, four-phonon and isotope scattering, and wave-like tunnelling between branches, on forces from r²SCAN", "program": "The DFT code, phono3py 4.13 and FourPhonon 1.3, with our own scripts for the force constants", "known_error": "In our tests near 300 K, some in PBEsol, crystals that were too anharmonic for this method or had imaginary modes came out at 0.3 to 4 times the measured value."}, "notes": ["Wavevectors q are in the reciprocal axes of the conventional cell.", "The values leave out spin–orbit coupling.", "The remaining notes are on the crystal's structure and ground state.", "The gap in r²SCAN is typically 20 to 30% too narrow, by our tests."], "caution": "Some of these results are doubtful; see the notes after them.", "structure": {"cell": {"a": 7.505, "c": 9.626}, "sites": [["Hg", "6c", 0.496, 0.504, 0], ["As", "2a", 0, 0, 0.0128], ["S", "2b", "1/3", "2/3", 0.1328], ["S", "6c", 0.1492, 0.8508, 0.3874], ["Br", "2b", "1/3", "2/3", 0.7174]], "relaxed_in": "r²SCAN", "starting_structure": "a measured one from the Crystallography Open Database"}, "values": {"conductivity_W_per_m_K": null}, "ground_state": {"method": "r²SCAN", "program": "dft", "energy_above_hull_meV_per_atom": 8, "magnetic_order": "none"}, "notes_on_the_results": {"notes": ["The conductivity isn't settled, since in displacements as large as thermal motion's at 600 K the cubic forces are 30.3% of the harmonic ones, and we trust force constants of the lattice at rest only up to 30%. The fitted force constants give no imaginary phonon.", "Its phonons' widths are on average 22.5% of their frequencies, counting none as over 100%, where we trust this perturbation theory only up to 8%. Without four-phonon scattering, whose calculated rates are unsure once they are so high, the mean width would be 9.5%. The solution itself came to 0.29 W/(m K), as a mean over directions. That and the figures below may be far off, and count as no values. In our tests, crystals that were too anharmonic mostly came out at 0.4 to 0.9 times their measured conductivities, but CuI at 4 times. The force constants were fitted to the forces in 78 randomly displaced supercells, with Born charges found by perturbation theory with r²SCAN.", "By direction, the solution came to 0.36 W/(m K) in the plane of a and b, and 0.16 along c.", "The heat capacity is 1.56 MJ/(m³ K). In displacements as large as classical thermal motion's, the cubic forces are 30% of the harmonic ones. The strongest bonds set that figure, which says little of a loosely held atom. Over all the modes, most of which carry little heat, the phonons' widths are on average 22.5% of their frequencies, and would be 9.5% without four-phonon scattering. Four-phonon collisions make 45% of the scattering of those that carry the heat.", "Half of the heat is carried by phonons below 20 cm⁻¹, and nine tenths below 316, in a spectrum that reaches 382 and whose widest gap runs from 114 to 198. Half is carried by free paths of over 4.0 nm, in modes that hold 0.55% of the heat capacity. Half is carried by phonons that are faster than 1.2 km/s, and half by those that live longer than 2.9 ps. These medians follow whichever modes still carry the heat, so more scattering can raise them. Those figures are of the mean over directions. In the worst one, half of the heat is carried by modes that hold 0.12% of the heat capacity, and the carriers' velocities have a median component that way of 1.0 km/s, and their lifetimes a median of 7.3 ps. In the best, those are 0.35%, 0.98 km/s and 2.4 ps.", "By frequency, in steps of 50 cm⁻¹ from zero, the shares of the heat are 80, 5, 1, 0, 2, 2 and 9%, with 2% above 350. By branch, counted from the lowest at each wavevector, the first 6 carry 23, 26, 2, 1, 1 and 5%, and the other 48 together 41%.", "These are the 8 modes with the largest shares of the heat on this mesh of 343 wavevectors, each with its number of equivalent wavevectors, its frequency, speed and lifetime, and their joint share: branch 2 at q = (1/7, 0, 0), ×6, 13 cm⁻¹, 1.6 km/s, 22 ps, 14.8%; branch 1 at q = (1/7, 0, 1/7), ×12, 11 cm⁻¹, 1.2 km/s, 12 ps, 6.5%; branch 1 at q = (1/7, 0, 0), ×6, 9 cm⁻¹, 1.1 km/s, 18 ps, 5.5%; branch 2 at q = (1/7, 0, 1/7), ×12, 14 cm⁻¹, 1.5 km/s, 5.7 ps, 5.1%; branch 6 at q = (1/7, 0, 1/7), ×12, 25 cm⁻¹, 2.6 km/s, 1.5 ps, 4.0%; branch 11 at q = (1/7, 1/7, 1/7), ×12, 39 cm⁻¹, 2.1 km/s, 2.4 ps, 3.3%; branch 1 at q = (0, 0, 1/7), ×2, 6 cm⁻¹, 1.2 km/s, 37 ps, 2.9%; branch 2 at q = (0, 0, 1/7), ×2, 6 cm⁻¹, 1.2 km/s, 37 ps, 2.9%. The modes nearest Γ also stand for the longer waves that the mesh misses, so their shares, and those of the lowest frequencies, depend on the mesh. The four-phonon rates are sampled at random, so the lifetime and share of a mode that is scattered mostly that way can be far off.", "It would be 51% higher without four-phonon scattering, the same with one isotope of each element, and the same by relaxation times, which treat every collision as resisting the flow. Tunnelling between modes gives 57% of it, or 0.16 W/(m K), which is left out of the shares of the heat above. Our own correction for the longest sound waves, which phono3py's mesh samples poorly, gives 8% of the conductivity. In grains of 100 nm, whose walls scatter every phonon, it is 0.27 W/(m K), or 93% as much. That includes 0.16 W/(m K) of tunnelling, which was calculated again with the walls' scattering added to the modes' widths. Of the heat in those grains, tunnelling aside, half is carried below 25 cm⁻¹ and nine tenths below 323, and the lowest three branches carry 47%. With tunnelling, the conductivity within such a grain is 0.34 W/(m K) along a, 0.34 along b and 0.14 along c. Tunnelling isn't calculated again for the mean values without four-phonon scattering and with one isotope of each element, but is held at 0.16 W/(m K).", "By the fitted force constants, the lowest optical mode at Γ is 21 cm⁻¹, with 93% of its kinetic energy on Hg; and the lowest mode of the waves that double the cell, at A, is 18 cm⁻¹, moving the atoms mostly perpendicular to c, with 81% of its kinetic energy on Hg. Under 40 cm⁻¹ the fit can be off by tens of cm⁻¹, and can hide a weak instability. A mode can be low because its atoms are heavy, so these shares needn't show which atom is held most loosely.", "At 600 K its phonons are strongly damped. Heat then also shifts their frequencies, which is left out, and can change the value by a third or more.", "A separate calculation of its harmonic spectrum, by frozen waves, found no imaginary mode at its own wavevectors."]}, "run_times": {"this_property": ["Drawing of randomly displaced supercells: 1 s on 4 vCPUs (Intel Xeon).", "r²SCAN single point, 82 runs: from 11 s (54 atoms, 2×2×2 k-mesh) to 61 s (90 atoms, 6 k-points) on 16 vCPUs, summing to 34 min.", "r²SCAN DFPT permittivity and Born charges with their ground state (18 atoms, 48 k-points, further k-points of its own for the field's response): 66 s on 16 vCPUs (AMD EPYC).", "phono3py and FourPhonon, phonon Boltzmann transport with three-phonon scattering and randomly sampled four-phonon processes, after a fit of force constants to given forces (18 atoms, 343 three-phonon q-points): 2.6 min on 16 vCPUs (AMD EPYC).", "Together these used 10 vCPU-hours."]}}